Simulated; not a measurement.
{"series": "Capture at the levels of Te_Si–Te_Si in silicon", "what_changes": "the charge", "about": "These values are gathered from the members' own records, and the series may have further members that aren't given here. A pair of members is compared in the methods that have both. The methods disagree on it if two put it in opposite orders, each by more than any stated margin, and it's otherwise too close to tell if one is within that margin. Signs are counted likewise. A percentage is null where the mean size is within the margin. Agreement between methods doesn't show that they're right.", "quantities": [{"quantity": "the level above the valence band, in eV", "methods_and_checks": ["DFT, in supercells of 120 to 224 sites, with the screened hybrid HSE06, r²SCAN with 1/ε∞ of exact exchange (DD-r²SCAN), the middle-range hybrid HISS and plain r²SCAN. Each has its own band edges and its own curves, along the line between the two charges' minima. A small v is a vacancy. HSE06's levels passed their lab check, missing 55 measured ones, mostly in Si, Ge and GaN, by 0.13 eV on average (10% of the gap), while HISS's and r²SCAN's failed it. HSE06's differences within a host missed by 0.14 eV, nearly their own mean size, its only three in oxides were about 0.4 eV too shallow, and no gate oxide or silicon nitride was checked."], "members": [{"member": "(+2/+1)", "note": "Its own record has further notes. In Te_Si–Te_Si(+2), Te has left its site.", "HSE06": 0.82, "DD-r²SCAN": 0.75, "HISS": 1.09, "r²SCAN": 0.48}, {"member": "(+1/0)", "note": "Its own record has further notes.", "HSE06": 1.06, "DD-r²SCAN": 1.02, "HISS": 1.34, "r²SCAN": 0.71}], "agreement": {"margin": 0.03, "all methods": {"on_each_member's_sign": {"disagree": 0}, "on_each_pair's_order": {"disagree": 0}}, "DD-r²SCAN against HSE06": {"on_each_member's_sign": {"disagree": 0}, "on_each_pair's_order": {"disagree": 0}, "mean_difference": -0.055, "mean_absolute_difference_as_percent_of_the_mean_size": 5.9, "mean_absolute_difference_in_changes_between_members_as_percent_of_their_mean_size": 12.5}, "HISS against HSE06": {"on_each_member's_sign": {"disagree": 0}, "on_each_pair's_order": {"disagree": 0}, "mean_difference": 0.275, "mean_absolute_difference_as_percent_of_the_mean_size": 29.3, "mean_absolute_difference_in_changes_between_members_as_percent_of_their_mean_size": 4.2}, "r²SCAN against HSE06": {"on_each_member's_sign": {"disagree": 0}, "on_each_pair's_order": {"disagree": 0}, "mean_difference": -0.345, "mean_absolute_difference_as_percent_of_the_mean_size": 36.7, "mean_absolute_difference_in_changes_between_members_as_percent_of_their_mean_size": 4.2}}}, {"quantity": "the mean of the two charges' relaxation energies, in eV", "methods_and_checks": ["DFT, in supercells of 120 to 224 sites, with the screened hybrid HSE06, r²SCAN with 1/ε∞ of exact exchange (DD-r²SCAN), the middle-range hybrid HISS and plain r²SCAN. Each has its own band edges and its own curves, along the line between the two charges' minima. A small v is a vacancy. These missed their lab check: 20 in HSE06, mostly in GaN, were too large by 0.17 eV on average (53% of their mean), as an offset and not a factor, though changes within a host were good to 28%."], "members": [{"member": "(+2/+1)", "note": "Its own record has further notes. In Te_Si–Te_Si(+2), Te has left its site.", "HSE06": 0.03, "DD-r²SCAN": 0.04, "HISS": 0.03, "r²SCAN": 0.03}, {"member": "(+1/0)", "note": "Its own record has further notes.", "HSE06": 0.01, "DD-r²SCAN": 0.02, "HISS": 0.01, "r²SCAN": 0.01}], "agreement": {"margin": 0.03, "all methods": {"on_each_member's_sign": {"agree": 0, "disagree": 0}, "on_each_pair's_order": {"agree": 0, "disagree": 0}}, "DD-r²SCAN against HSE06": {"on_each_member's_sign": {"agree": 0, "disagree": 0}, "on_each_pair's_order": {"agree": 0, "disagree": 0}, "mean_difference": 0.01, "mean_absolute_difference_as_percent_of_the_mean_size": null, "mean_absolute_difference_in_changes_between_members_as_percent_of_their_mean_size": null}, "HISS against HSE06": {"on_each_member's_sign": {"agree": 0, "disagree": 0}, "on_each_pair's_order": {"agree": 0, "disagree": 0}, "mean_difference": 0.0, "mean_absolute_difference_as_percent_of_the_mean_size": null, "mean_absolute_difference_in_changes_between_members_as_percent_of_their_mean_size": null}, "r²SCAN against HSE06": {"on_each_member's_sign": {"agree": 0, "disagree": 0}, "on_each_pair's_order": {"agree": 0, "disagree": 0}, "mean_difference": 0.0, "mean_absolute_difference_as_percent_of_the_mean_size": null, "mean_absolute_difference_in_changes_between_members_as_percent_of_their_mean_size": null}}}, {"quantity": "the classical barrier to capturing an electron, in eV, where the level is in the gap and the curves give one under 2.5", "methods_and_checks": ["DFT, in supercells of 120 to 224 sites, with the screened hybrid HSE06, r²SCAN with 1/ε∞ of exact exchange (DD-r²SCAN), the middle-range hybrid HISS and plain r²SCAN. Each has its own band edges and its own curves, along the line between the two charges' minima. A small v is a vacancy. These missed their lab check: half of 16 in HSE06 were 0.12 to 2.3 eV where the measured activation energy is under 0.09, so a high one doesn't show that the real capture is slow."], "members": [{"member": "(+2/+1)", "note": "Its own record has further notes. In Te_Si–Te_Si(+2), Te has left its site. HSE06's is 0.8 to 2.3, by where the extension begins. HISS's rests on an extended curve."}, {"member": "(+1/0)", "note": "Its own record has further notes.", "r²SCAN": 0.08}]}]}